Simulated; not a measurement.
{"formula": "Na2IrO3", "space_group": "C2/m", "property": "the optical frequencies, with the atoms that move in each", "method": {"name": "lattice dynamics at Γ, starting from the crystal as relaxed in r²SCAN+D3", "program": "our DFT code", "run_in": "r²SCAN+D3", "as_run": ["Our DFT code calculated the vibrations at Γ from displacements in r²SCAN+D3, for the relaxed crystal, in its magnetic order."], "in_general": "The harmonic frequencies at the zone centre of the primitive cell are calculated in the ground state's own method and magnetic order, for a metal or an insulator. They leave out the longitudinal shift, anharmonicity and the rest of the zone, so they can't show that a crystal is stable. Against 15 or more crystals' measurements, r²SCAN's and HSE06's highest frequency was typically 2 or 3% off, more if soft. Our DFT code gives the force constants, or VASP the forces on displaced atoms, from which our own scripts take them. The scripts impose the crystal's symmetry and the acoustic sum rule, and find the modes.", "caveats": ["The ground state's runs didn't search the filling of the open d or f shell, so a state of lower energy, perhaps with a gap, may have been missed."]}, "notes": ["Our DFT code calculated the vibrations at Γ from displacements in r²SCAN+D3, for the relaxed crystal, in its magnetic order."], "structure": {"cell": {"a": 5.45, "b": 9.417, "c": 5.5, "beta": 109.65}, "sites": [["Na", "2a", 0, 0, 0], ["Na", "2d", 0, 0.5, 0.5], ["Na", "4g", 0, 0.341, 0], ["Ir", "4h", 0, 0.167, 0.5], ["O", "4i", 0.2041, 0, 0.7084], ["O", "8j", 0.2456, 0.1843, 0.293]], "relaxed_in": "r²SCAN+D3", "starting_structure": "a calculated one from the Materials Project"}, "values": {"lowest_optical_vibration_at_Γ_in_cm⁻¹": 131, "highest_vibration_at_Γ_without_the_longitudinal_shift_in_cm⁻¹": 580}, "notes_on_the_results": {"notes": ["Optical vibrations at Γ in cm⁻¹, each with the element that has the largest share of its kinetic energy: 131 (87% Na), 158 (87% Ir), 159 (76% Na), 159 (88% Na), 181 (92% Na), 196 (72% Ir), 201 (89% Ir), 207 (87% Na), 220 (87% Na), 238 (69% Na), 243 (63% Na), 256 (86% Na), 273 (88% Na), 275 (96% Na), 289 (88% Na), 378 (96% O), 380 (68% O), 380 (85% O), 402 (92% O), 403 (91% O), 425 (97% O), 431 (82% O), 444 (71% O), 454 (98% O), 458 (95% O), 459 (99% O), 466 (96% O), 488 (98% O), 492 (98% O), 503 (81% O), 524 (92% O), 526 (91% O), 580 (100% O).", "Each element's frequency in cm⁻¹, if one of its atoms moved in every primitive cell, all in step, with the other atoms held, as a root mean square over sites and directions: Na 243, Ir 211 and O 442. The root mean square of all the frequencies at Γ, with the three acoustic ones as zero, is 353 cm⁻¹."]}, "run_times": {"this_calculation": ["Our DFT code, r²SCAN+D3 finite-difference Γ-point phonons with their ground state (24 atoms, 384 k-points, spin-polarised): 57 min on 16 vCPUs (AMD EPYC)."]}}